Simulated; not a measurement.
{"formula": "MnCmGeO5", "space_group": "P-1", "property": "magnetic ground state among collinear orders", "method": {"name": "r²SCAN+U (U = 1.7 eV on Mn)", "program": "dft", "known_error": "On oxides and halides with a U in our tests, it told rightly whether a magnet has a net moment or is an antiferromagnet in 158 of 184, missed measured ordered moments by 0.3 μB on average, and gave an order to 10 of 11 that really have none."}, "notes": ["The moments are spins alone, and a site's is that within a sphere whose radius is about 0.4 of its atom's shortest bond.", "A label such as Mn1 counts that element's sites, in the structure's order.", "The values with spin–orbit coupling rest on a further run, with no atom moved and the spins started along c. All the others leave it out.", "Nearly all the compounds of Cm from which the hull is built are copies of like elements' compounds, so a missing competing phase is likelier than usual.", "In our tests on oxides, the gap in r²SCAN with a U missed measured ones by 0.5 eV on average, and was about as often too wide as too narrow.", "With spin–orbit coupling a gap in r²SCAN+U is usually too narrow, so it needn't be nearer the real one than the gap without."], "caution": "Some of these results are doubtful; see the notes after them.", "values": {"magnetic_order": "ferrimagnetic", "kind_of_order_is_decided_in_this_method": false, "net_moment_μB_per_formula_unit": 3.0, "magnetisation_T": 0.35, "site_moments_μB": {"Mn1": -3.31, "Mn2": -3.3, "Cm": 6.37, "O4": -0.03, "O5": -0.03}, "with_spin_orbit": {"sizes_of_spin_moments_μB": {"Mn": 3.3, "Cm": 6.19}, "net_spin_moment_μB_per_formula_unit": 2.84}, "without_it_on_the_same_k_points": {"sizes_of_spin_moments_μB": {"Mn": 3.3, "Cm": 6.37}, "net_spin_moment_μB_per_formula_unit": 3.0}, "list_of_orders": [{"order": "the ground state's order (spins opposed in all of the Cm–Mn1 pairs at 3.46 Å, all of the Cm–Mn2 pairs at 3.48 Å and all of the Cm–Mn1 pairs at 3.59 Å)", "energy_meV_per_magnetic_atom": -7.1}, {"order": "spins opposed in all of the Cm–Mn1 pairs at 3.46 Å, all of the Cm–Mn2 pairs at 3.48 Å and none of the Cm–Mn1 pairs at 3.59 Å", "energy_meV_per_magnetic_atom": -6.5}, {"order": "spins opposed in all of the Cm–Mn1 pairs at 3.46 Å, half of the Cm–Mn2 pairs at 3.48 Å and all of the Cm–Mn1 pairs at 3.59 Å", "energy_meV_per_magnetic_atom": -5.9}, {"order": "parallel spins", "energy_meV_per_magnetic_atom": 0}]}, "structure": {"cell": {"a": 5.615, "b": 5.745, "c": 6.942, "alpha": 106.67, "beta": 98.96, "gamma": 107.61}, "sites": [["Mn", "1a", 0, 0, 0], ["Mn", "1b", 0, 0, 0.5], ["Cm", "2i", 0.3499, 0.6935, 0.2199], ["Ge", "2i", 0.3061, 0.6608, 0.7343], ["O", "2i", 0.0554, 0.6647, 0.8598], ["O", "2i", 0.0715, 0.9172, 0.2387], ["O", "2i", 0.2755, 0.3468, 0.5823], ["O", "2i", 0.3263, 0.8631, 0.5881], ["O", "2i", 0.4221, 0.2546, 0.0556]], "relaxed_in": "r²SCAN+U (U = 1.7 eV on Mn)", "starting_structure": "a guess, made by putting other elements into another crystal's structure, with its cell estimated from like compounds, by learned potentials and a fit to DFT's volumes"}, "ground_state": {"method": "r²SCAN+U", "program": "dft", "energy_above_hull_meV_per_atom": 0}, "notes_on_the_results": {"notes": ["By their coarse meshes of k-points, the list's energies can be several meV off.", "The magnetic order is undecided, since the lowest states are too close to rank with confidence. One of them has opposed spins and no net moment, and the values are for another. Spins are opposed in all of the Cm–Mn1 pairs at 3.46 Å and in none of the Mn1–Mn2 pairs at 3.47 Å.", "This is the lowest state found from 18 collinear starts. The list's distances and energies, per Mn or Cm atom, are from rougher runs with fewer k-points, on the structure relaxed from parallel spins. With the full k-points, and relaxed only where that promised a gain, this state lies 7.1 meV per Mn or Cm atom below parallel spins. Relaxing this order promised next to no gain, so its structure is the one to which the parallel start relaxed. The gap depends on the order: in r²SCAN+U and on the same k-points, another state, with opposed spins and no net moment, has a gap that is 0.16 eV wider. The list leaves out further states, from −4.6 up.", "The electrons with a U may settle in several states, and this is the lowest that a search found in this cell."]}}